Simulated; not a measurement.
{"material": "A free film of polar orthorhombic (Pca2₁) HfO2 with (101) faces, 8 layers of cations thick, at its crystal's own lattice, with 4 × (H2O taken up) on each face of the cell, with 1 × (H⁺ taken off on the polarisation's positive face and H⁺ added on its negative one) in the cell", "series": ["A free film of polar orthorhombic (Pca2₁) HfO2 with (101) faces, 8 layers of cations thick, at its crystal's own lattice, with n × (H2O taken up) on each face of the cell, with 1 × (H⁺ taken off on the polarisation's positive face and H⁺ added on its negative one) in the cell. What changes is the number n.", "A free film of polar orthorhombic (Pca2₁) HfO2 with (101) faces, 8 layers of cations thick, at its crystal's own lattice, with 4 × (H2O taken up) on each face of the cell. What changes is what cancels the polarisation's bound charge.", "A free film of a compound in the phase polar orthorhombic (Pca2₁) with (101) faces, 8 layers of cations thick, at its crystal's own lattice, with 4 × (H2O taken up) on each face of the cell, with 1 × (H⁺ taken off on the polarisation's positive face and H⁺ added on its negative one) in the cell. What changes is the compound."], "method": "Plane-wave PAW DFT in VASP 6.6.1, with static nuclei and a 600 eV cutoff, on a neutral periodic film of Hf16O40H16 with 14 Å of vacuum and a dipole correction. It was cut from the crystal's r²SCAN+rVV10 structure (indexed on a cell of 5.225, 5.015 and 5.038 Å at 90.0°, 90.0° and 90.0°), with a face of 5.015 × 7.258 Å at 90.0°. Energies are on a 2×1 k-mesh that is shifted off Γ. Levels are on a 2×2 one with Γ, which can miss a band's edge, and so are HSE06's energies, as differences from r²SCAN+rVV10's. One-shot HSE06 is HSE06's energy and levels on r²SCAN+rVV10's orbitals, without self-consistency. There is no vibrational energy, substrate or electrode. The learned potential PET-MAD, with an electrostatic term of ours, relaxed 1752 arrangements of a face on 1 cut of the crystal, with the inside held, and then 48 whole films. It also relaxed 5 starts made from the forms that like films take at another thickness or strain, in a smaller cell or in a like compound. With steps from PET-MAD, r²SCAN+rVV10 relaxed 6 structures, and this is the lowest that keeps the phase. The others ended +0.08, +0.08, +0.09, +0.09 and +0.15 eV from it. No larger cell was searched, and no other phase unless this film or a like one fell into it. Every atom was free, with no symmetry. The other functionals' values are single points on that structure and on its crystal's. By our own marks, a film keeps its phase if at most a twentieth of its middle layers' bonds break, as few are new, and as vectors they lie within 0.35 Å of the crystal's on average. A bond that moves by over 1.2 Å counts as broken.", "known_errors": ["We have no measured energy for this sort of ending.", "The crystals' ionisation energies in HSE06, one-shot or self-consistent, against 9 from photoemission on oxides and GaN: 7% off on average (our mark is 10%), and 3 are too large in size; the changes between them are 71% off (mark 50%), and 24 of 27 go the right way. This missed our marks.", "A search with twice the effort, from another seed, found a lower form, by over 0.02 J/m², in 3 of 34 films with an ending or moved ions that keep their phase. The largest gain was 0.09 J/m², or 8% of their mean surface energy.", "The records give the forms so found, but a film with no such start may have missed as much.", "With hydrogen on the faces, the levels depend on which of several nearly tied arrangements is lowest. In 33 of our first 94 watered films with several forms, those within 0.1 eV of each other differed by over 0.5 eV in the vacuum's step, and by up to 1.9 eV, or 30% of an ionisation energy.", "In PBEsol, Quantum ESPRESSO's energies for each area differ from VASP's by 1.1% on average, in 82 of our bare films.", "On average over the 348 of our bare HfO2 films that had both, one-shot HSE06 differs from self-consistent HSE06 by 0.3% in the energy for each area, +0.05 eV (+0.6%) in the ionisation energy and +0.13 eV (+2.5%) in the gap.", "Another code, our DFT code, with its own PAW files, puts the polar, antipolar and tetragonal crystals' r²SCAN+rVV10 energies over the monoclinic's within 2.1 meV per cation of VASP's, and within 3.5%."], "doubts": ["Some of these results are doubtful; see the notes after them."], "thickness_at_the_crystal's_density_nm": 1.45, "r²SCAN+rVV10_phase": "Of the 81 bonds that its middle has as cut, it has broken 0, and it has made 0 new. As vectors they lie 0.05 Å from the crystal's. The coordination there is 6.8. So it keeps its phase.", "energies": {"about": "The film's energy over that of its crystal and the gases, for the area of its two faces, so it's their mean. The cell takes up 8 H2O, as free molecules at 0 K.", "surface_energy_J_per_m2": {"r²SCAN+rVV10": -0.5, "r²SCAN": -0.497, "PBEsol": -0.568, "LDA": -0.995, "one-shot HSE06": -0.321}, "the_compound's_usual_phase": "monoclinic (P2₁/c)", "the_film's_energy_over_that_phase's_crystal_and_the_gases_meV_per_cation": {"r²SCAN+rVV10": -97.1, "r²SCAN": -79.5, "PBEsol": -101.3, "LDA": -234.1, "one-shot HSE06": -19.3}, "its_own_crystal's_part_of_that_meV_per_cation": {"r²SCAN+rVV10": 44.8, "r²SCAN": 61.7, "PBEsol": 60.0, "LDA": 48.6, "one-shot HSE06": 71.9}, "coverage": "10.99 × (H2O taken up) per nm²", "energy_of_the_change_from_the_bare_film_eV": {"for": "the whole cell", "r²SCAN+rVV10": -13.037, "r²SCAN": -11.792, "PBEsol": -11.53, "LDA": -14.546, "one-shot HSE06": -10.233, "methods_agree_on_the_sign": "yes"}}, "r²SCAN+rVV10_stress": {"about": "The film's stress beyond its crystal's, as the mean of its two faces. It's positive where a face would shrink, and x is along the cell's first axis.", "surface_stress_N_per_m": {"xx": 0.27, "yy": 0.07, "xy": -0.51}}, "r²SCAN+rVV10_polarisation": {"the_crystal's_bound_charge_by_formal_charges": "0.91 e on each face of the cell (40 μC/cm²), positive on the bottom", "opposite_charge_of_the_moved_ions_e": 1, "cations'_mean_shift_against_the_anions_along_x_y_and_the_normal_A": {"in_the_crystal": [0.0, -0.199, -0.207], "in_the_film's_middle": [0.001, -0.203, -0.222]}, "about_that_shift": "The film's is the crystal's, plus the mean change in each middle cation's offset from the centre of the 8 anions that are its nearest in the unstrained crystal.", "that_shift_in_the_middle_along_the_crystal's_as_percent_of_it": 105}, "levels_eV": {"the_top's_vacuum_over_the_bottom's": {"r²SCAN+rVV10": -1.59, "r²SCAN": -1.6, "PBEsol": -1.48, "LDA": -1.42}, "about_the_edges": "Against the vacuum beside each face. The film's own edges are its last filled and first empty levels, wherever in the film they lie. The crystal's edges are those of the bulk, placed by the mean potential at the middle layers' cations, so they leave out surface states and confinement.", "the_film's_own_edges": {"r²SCAN+rVV10": {"top": {"ionisation_energy": 4.95, "electron_affinity": 0.62}, "bottom": {"ionisation_energy": 6.55, "electron_affinity": 2.22}, "gap": 4.33}, "one-shot HSE06": {"top": {"ionisation_energy": 5.7, "electron_affinity": 0.66}, "bottom": {"ionisation_energy": 7.3, "electron_affinity": 2.26}, "gap": 5.04}}, "the_crystal's_edges": {"r²SCAN+rVV10": {"top": {"ionisation_energy": 4.92, "electron_affinity": 0.0}, "bottom": {"ionisation_energy": 6.52, "electron_affinity": 1.6}, "gap": 4.91}, "one-shot HSE06": {"top": {"ionisation_energy": 5.67, "electron_affinity": -0.49}, "bottom": {"ionisation_energy": 7.27, "electron_affinity": 1.11}, "gap": 6.15}}, "change_in_the_crystal's_ionisation_energy_from_the_bare_film_as_the_faces'_mean": {"r²SCAN+rVV10": -1.06, "one-shot HSE06": -1.06, "methods_agree_on_the_sign": "yes"}}, "r²SCAN+rVV10_structure": {"about": "Coordinations are Hoppe's effective ones, with their weighted bond lengths. An anion's charge is Bader's, with its hydrogens'. A face's anions are those down to 1.2 Å under its outer layer of cations.", "space_group_within_0.05_A": "P1", "its_cut_leaves_two_like_faces": false, "the_crystal": {"coordination": 6.8, "bond_A": 2.131, "bader_charge_e": 2.66, "anions": ["4 O on 3 cations at 2.10 Å, -1.32 e", "4 O on 4 cations at 2.17 Å, -1.34 e"]}, "layers_of_cations_from_the_top": {"coordination": [6.6, 6.9, 6.8, 6.8, 6.8, 6.8, 7.2, 6.2], "bond_A": [2.13, 2.135, 2.132, 2.131, 2.13, 2.129, 2.155, 2.096], "bader_charge_e": [2.67, 2.66, 2.66, 2.66, 2.66, 2.66, 2.68, 2.66]}, "spacings_between_them_A": [1.782, 1.825, 1.812, 1.807, 1.807, 1.869, 1.678], "their_changes_from_the_crystal's_percent": [-1.7, 0.6, -0.1, -0.4, -0.3, 3.1, -7.4], "each_face's_anions_and_any_foreign_ones_inside": {"top": ["3 O on 3 cations at 2.12 Å, -1.32 e", "1 OH on 1 cation at 2.18 Å, -0.69 e", "2 OH on 2 cations at 2.19 Å, -0.70 e", "1 OH2 on 0 cations, -0.00 e", "2 OH2 on 1 cation at 2.32 Å, -0.00 e"], "bottom": ["2 O on 3 cations at 2.09 Å, -1.32 e", "2 OH on 1 cation at 2.03 Å, -0.68 e", "2 OH on 2 cations at 2.16 Å, -0.68 e", "1 OH on 3 cations at 2.25 Å, -0.68 e", "1 OH2 on 0 cations, +0.01 e"]}, "cell_A": [[5.015, 0.0, 0.0], [0.0, 7.258, 0.0], [0.0, 0.0, 33.3]], "fractional_positions": {"H": "0.1086 0.8506 0.7900; 0.4365 0.1261 0.7512; 0.8854 0.3683 0.7486; 0.4433 0.7773 0.7475; 0.0621 0.9261 0.7463; 0.2656 0.2814 0.7315; 0.5120 0.5813 0.7299; 0.0583 0.5209 0.6971; 0.1161 0.9797 0.6945; 0.6605 0.8184 0.2709; 0.8099 0.4429 0.2664; 0.7957 0.1634 0.2595; 0.2827 0.7279 0.2267; 0.2176 0.0705 0.2179; 0.5820 0.4788 0.2172; 0.8934 0.4888 0.2100", "O": "0.1997 0.9075 0.7679; 0.4604 0.2410 0.7369; 0.5881 0.7022 0.7354; 0.9805 0.3401 0.7243; 0.9289 0.9695 0.7026; 0.0729 0.6120 0.6749; 0.5636 0.4838 0.6740; 0.4680 0.9948 0.6729; 0.0605 0.2324 0.6465; 0.9218 0.8555 0.6210; 0.4441 0.7380 0.6207; 0.5302 0.2491 0.6187; 0.9265 0.4939 0.5919; 0.5431 0.9937 0.5675; 0.0715 0.1160 0.5657; 0.4581 0.5077 0.5648; 0.0728 0.7530 0.5372; 0.4576 0.2526 0.5133; 0.9245 0.3777 0.5117; 0.5402 0.7659 0.5103; 0.9265 0.0122 0.4830; 0.5431 0.5105 0.4588; 0.0740 0.6362 0.4568; 0.4606 0.0263 0.4560; 0.0831 0.2741 0.4307; 0.4596 0.7704 0.4049; 0.9263 0.8948 0.4025; 0.5495 0.2831 0.4000; 0.9369 0.5294 0.3717; 0.0681 0.1699 0.3521; 0.5263 0.0271 0.3489; 0.4628 0.5468 0.3484; 0.0706 0.8035 0.3194; 0.3991 0.3048 0.2948; 0.8658 0.4823 0.2939; 0.5381 0.7960 0.2926; 0.8517 0.1218 0.2858; 0.2849 0.9898 0.2384; 0.2734 0.5975 0.2341; 0.7497 0.4088 0.2187", "Hf": "0.7200 0.2235 0.6786; 0.7091 0.7554 0.6695; 0.2683 0.4739 0.6249; 0.2668 0.0099 0.6163; 0.7317 0.7322 0.5692; 0.7310 0.2686 0.5624; 0.2684 0.9926 0.5150; 0.2671 0.5257 0.5078; 0.7331 0.2522 0.4604; 0.7323 0.7856 0.4539; 0.2693 0.5075 0.4062; 0.2682 0.0473 0.3995; 0.7350 0.7679 0.3532; 0.7195 0.2976 0.3403; 0.2480 0.0432 0.2981; 0.2553 0.5665 0.2945"}}, "notes_on_the_results": {"doubts": ["The bare film that its change counts from is only metastable, 0.27 J/m² over one that has left the phase, in r²SCAN+rVV10.", "Some of its molecules are on no cation, and can turn at little cost, so its levels and the vacuum's step are those of just one of many nearly tied arrangements."]}, "run_times": ["a crystal's r²SCAN+rVV10 relaxation in VASP, with steps from PET-MAD (12 atoms): 430 s on 8 vCPUs (AMD EPYC).", "a search of the faces with the learned potential PET-MAD, 5 runs (48 to 72 atoms): 256 to 2,255 s each on 16 vCPUs (AMD EPYC, Intel Xeon).", "a film's r²SCAN+rVV10 relaxation in VASP, with steps from PET-MAD, 10 runs (48 to 72 atoms): 435 to 1,307 s each on 16 vCPUs (AMD EPYC, Intel Xeon).", "relaxations with the learned potential PET-MAD, 6 runs (48 to 72 atoms): 58 to 105 s each on 8 vCPUs (AMD EPYC, Intel Xeon).", "a film's single points in VASP, in r²SCAN+rVV10, r²SCAN, PBEsol and the LDA, with Bader's charges by critic2, 2 runs (48 to 72 atoms): 699 to 906 s each on 16 vCPUs (AMD EPYC).", "a film's one-shot HSE06 single point in VASP, after one in r²SCAN+rVV10, 2 runs (48 to 72 atoms): 461 to 1,151 s each on 16 vCPUs (AMD EPYC, Intel Xeon).", "a crystal's single points in VASP, in r²SCAN+rVV10, r²SCAN, PBEsol and the LDA, with Bader's charges by critic2, 2 runs (12 atoms): 183 to 257 s each on 8 vCPUs (AMD EPYC).", "a crystal's one-shot HSE06 single point in VASP, after one in r²SCAN+rVV10, 3 runs (12 atoms): 124 to 227 s each on 8 vCPUs (AMD EPYC).", "a crystal's r²SCAN+rVV10 relaxation in VASP, with steps from PET-MAD (12 atoms): 473 s on 16 vCPUs (AMD EPYC).", "a crystal's single points in VASP, in r²SCAN+rVV10, r²SCAN, PBEsol and the LDA, with Bader's charges by critic2 (12 atoms): 176 s on 16 vCPUs (AMD EPYC).", "a film's HSE06 single point in VASP, after one in r²SCAN+rVV10 (48 atoms): 3,034 s on 32 vCPUs (Intel Xeon).", "a crystal's HSE06 single point in VASP, after one in r²SCAN+rVV10 (12 atoms): 751 s on 32 vCPUs (AMD EPYC).", "a molecule's r²SCAN+rVV10 relaxation in VASP, and its single points in the other functionals (3 atoms): 457 s on 16 vCPUs (AMD EPYC)."]}